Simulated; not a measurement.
{"formula": "BaCdV2O7", "space_group": "Pnma", "property": "orbital make-up of the electronic states", "method": {"name": "r²SCAN, with Löwdin's projections of the states", "program": "our DFT code", "known_error": "In our tests on 61 crystals, our DFT code and VASP agreed within 0.05 eV on a centre and 1 point on a share nine times in ten, but another choice of orbitals often changes a share by 10 to 60% of itself, and typically moves a centre by 0.1 eV, or by 0.3 for an early metal's d and 0.7 for a metal's p."}, "notes": ["Our DFT code projects the states on free atoms' orbitals, made orthogonal by Löwdin's method, and our own script averages over energy, so counts and shares are approximate.", "A shell's centre is the mean energy of the middle 80% of its filled states, over all its element's atoms, and its marks are the means around their 10% and 90% points. Its count includes its share of the bonds, so a formally empty shell has one too.", "What a shell has below the lowest energy that is counted, as in the 2s bands of N, O and F, is left out, so its count can be short.", "In our tests against measurement (in arXiv:1505.05245 and arXiv:2007.11150), r²SCAN put the d states of Zn and Cd 1.6 to 3.2 eV too high.", "Energies are from the valence-band top, and states are counted down to −12 eV, or −17 for Ba 5p and Cd 4d. A shell may have gaps between its marks, so its centre is a mean and needn't be a level. Weight in a distant band can pull a mark far out, and the centre too.", "The shares of the highest filled and the lowest empty state are means over any states that are degenerate with them. Those within 0.3 eV can differ, since a flatter band nearby can outweigh that state.", "The rest of the states lies in shells that aren't named, such as most elements' outer s, or in no orbital, as between the atoms. Most metals' empty p shells aren't projected on, so their neighbours' counts and shares take in part of that weight.", "The empty d shell of Ba is projected on for the shares, and not for the counts.", "The d shell of Ba is wide enough to take in part of the neighbours' states, so its weight in the filled states can be too high.", "These states are calculated without spin–orbit coupling, which would split Ba 5p.", "The remaining notes are on the crystal's structure and ground state.", "In our tests on thirteen oxides of pentavalent V, the gap in r²SCAN was from 13% narrower than the measured one to 30% wider, and more often wider."], "structure": {"cell": {"a": 15.404, "b": 5.699, "c": 7.437}, "sites": [["Ba", "4c", 0.2133, 0.25, 0.1425], ["Cd", "4c", 0.4489, 0.25, 0.3823], ["V", "4c", 0.1413, 0.25, 0.6656], ["V", "4c", 0.44, 0.25, 0.8022], ["O", "4c", 0.0354, 0.25, 0.5607], ["O", "4c", 0.2231, 0.25, 0.5214], ["O", "4c", 0.3492, 0.25, 0.9178], ["O", "8d", 0.0578, 0.5108, 0.1615], ["O", "8d", 0.1509, 0.0111, 0.8005]], "relaxed_in": "r²SCAN", "starting_structure": "a calculated one from the Materials Project"}, "values": {"filled_shells": {"Ba 5p": {"electrons_per_atom": 5.9, "centre_eV": -9.88, "lower_mark_eV": -10.0, "upper_mark_eV": -9.2}, "Cd 4d": {"electrons_per_atom": 9.9, "centre_eV": -6.15, "lower_mark_eV": -6.4, "upper_mark_eV": -4.5}, "V 3d": {"electrons_per_atom": 3.0, "centre_eV": -2.92, "lower_mark_eV": -4.0, "upper_mark_eV": -1.7}, "O 2p": {"electrons_per_atom": 4.9, "centre_eV": -1.91, "lower_mark_eV": -3.8, "upper_mark_eV": -0.4}}, "shares_within_0.3_eV_of_the_valence_band_top_percent": {"O 2p": 96, "Cd 4d": 1, "Ba 5d": 1, "V 3d": 1, "the rest": 1}, "shares_within_0.3_eV_of_the_conduction_band_bottom_percent": {"V 3d": 70, "O 2p": 20, "Ba 5d": 1, "the rest": 8}, "shares_of_the_highest_filled_state_percent": {"O 2p": 96, "Cd 4d": 2, "the rest": 1}, "shares_of_the_lowest_empty_state_percent": {"V 3d": 68, "O 2p": 15, "Ba 5d": 1, "the rest": 15}}, "ground_state": {"method": "r²SCAN", "program": "our DFT code", "energy_above_hull_meV_per_atom": 2, "magnetic_order": "none"}, "notes_on_the_results": {"notes": ["The highest energy at which Ba 5p holds most of the states is −9.72 eV, and the next band begins 3.25 eV above that."]}, "run_times": {"this_property": ["Our DFT code, r²SCAN single point with density of states, 2 runs (44 atoms, 60 k-points, 320-point k-mesh for the density of states): 3.3 to 3.4 min each on 16 vCPUs (Intel Xeon).", "Of these, the runs added for the analysis of the shells (methods run: r²SCAN) used 53 vCPU-minutes.", "Of these, the runs added for the analysis of the band edges (methods run: r²SCAN) used 54 vCPU-minutes.", "A calculation may also rest on runs that weren't added for it."]}}